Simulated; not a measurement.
{"formula": "Gd2Ti2O7", "space_group": "C2/m", "property": "surface energy and band edges", "of": {"face": "(1 1 0)", "termination": "O, with O at 0.10 Å and Gd at 0.60 Å beneath it as cut"}, "method": {"name": "r²SCAN on a slab, with HSE06 for the band edges that are marked so", "program": "dft", "known_error": "Magnets with a gap are untested, and on ten faces of other crystals ionisation energies were on average 0.8 eV too low in r²SCAN and 0.4 eV off in HSE06, and up to 1.7 and 1.1 too low."}, "notes": ["The slab was started in the crystal's magnetic order, and no other was tried at the face.", "The band edges are the crystal's own, and leave out the face's states in the gap.", "The moments are sizes, for each element's outermost atoms, however deep those lie. Each is within a sphere whose radius is about 0.4 of its atom's shortest bond, so a change in that bond at the face changes the value by that alone.", "The cut breaks 13.2 Gd–O (2.32 to 2.33 Å) and 6.6 Ti–O (2.60 Å) bonds per nm², for the two new faces together.", "The slab's atoms weren't shaken in DFT, so any distortion that orders the orbitals at the face may have been missed. In our tests with a U on six faces whose ions have a choice of orbitals, shaking lowered two surface energies, by 12 and 23%.", "The slab is bare and stoichiometric. A learned potential (PET-OMat, with Tb for Gd) chose its cut and starting positions, from which r²SCAN relaxed it, with its middle held. A reconstruction may have been missed.", "The remaining notes are on the crystal's structure and ground state.", "In a wide-gap oxide of Ti, V, Nb, Ta, Mo or W, the gap in r²SCAN is typically 0 to 15% below the measured edge of absorption, by our tests.", "r²SCAN can choose the wrong magnetic order, or give one to a crystal that really has none."], "values": {"surface_energy_J_per_m2": 1.05, "ionisation_energy_eV": 7.03, "electron_affinity_eV": 2.7, "ionisation_energy_hse06_eV": 7.8, "electron_affinity_hse06_eV": 2.16, "gap_at_face_eV": 4.01, "filled_surface_states_above_valence_top_eV": 0.33, "tensile_surface_stress_averaged_over_directions_N_per_m": 1.4, "outer_atoms_move_out_from_slab_middle_A": {"O": -0.01}, "moment_within_spheres_of_topmost_atoms_μB": {"Gd": 6.81}, "their_moment_within_spheres_in_the_crystal_μB": {"Gd": 6.85}}, "structure": {"cell": {"a": 6.938, "b": 9.421, "c": 5.216, "beta": 101.39}, "sites": [["Gd", "4g", 0, 0.3078, 0], ["Ti", "4i", 0.2406, 0, 0.4067], ["O", "2c", 0, 0, 0.5], ["O", "4i", 0.4159, 0, 0.7219], ["O", "8j", 0.2366, 0.1607, 0.2117]], "relaxed_in": "r²SCAN", "starting_structure": "a calculated one from the Alexandria database", "slab": {"atoms": 33, "thickness_A": 16.5, "surface_cell": {"a": 5.22, "b": 5.85, "gamma": 83.3}}}, "ground_state": {"method": "r²SCAN", "program": "dft", "energy_above_hull_meV_per_atom": 44, "magnetic_order": "antiferromagnetic"}, "notes_on_the_results": {"notes": ["The remaining notes are on the crystal's structure and ground state.", "The crystal lies 44 meV per atom above another structure of this formula, one from the Materials Project in space group Fd-3m."]}, "run_times": {"this_property": ["The learned potential PET-OMat, first guess at the structure, which DFT may not use (11 atoms): 11 s on 4 vCPUs (AMD EPYC).", "The learned potential PET-OMat, screening and relaxations of candidate slabs, 4 runs (at most 96 atoms): from 53 s (1 face) to 9.5 min (14 faces) on 16 vCPUs (AMD EPYC), summing to 13 min.", "r²SCAN relaxation in a fixed cell, 6 runs (spin-polarised, cell with vacuum): from 33 s (22 atoms, 12 k-points, 7 steps) to 73 s (55 atoms, 6 k-points, 9 steps) on 16 vCPUs (AMD EPYC), summing to 5.2 min.", "r²SCAN single point, 8 runs (spin-polarised, cell with vacuum): from 13 s (22 atoms, 9 k-points) to 67 s (55 atoms, 12 k-points) on 16 vCPUs (AMD EPYC), summing to 4.8 min.", "r²SCAN single point, 4 runs (spin-polarised): from 24 s (11 atoms, 72 k-points) to 43 s (33 atoms, 6 k-points, cell with vacuum) on 4 vCPUs (AMD EPYC), summing to 2.1 min.", "r²SCAN single point with band energies, 3 runs (spin-polarised, cell with vacuum): from 1.7 min (33 atoms, 16 k-points, bands at 38 k-points) to 2.8 min (55 atoms, 12 k-points, bands at 29 k-points) on 16 vCPUs (AMD EPYC), summing to 6.3 min.", "r²SCAN single point with band energies, 2 runs (11 atoms, bands at 1 k-point, spin-polarised): 13 s (36 k-points) and 14 s (48 k-points) on 4 vCPUs (AMD EPYC).", "HSE06 single point with band energies (11 atoms, 36 k-points, bands at 8 k-points, spin-polarised): 31 s on 16 vCPUs (AMD EPYC).", "HSE06 single point, 3 runs (spin-polarised, cell with vacuum): from 67 s (22 atoms, 9 k-points) to 2.2 min (33 atoms, 6 k-points) on 16 vCPUs (AMD EPYC), summing to 4.7 min.", "Together these used 9.3 vCPU-hours.", "These runs were for 3 cuts of its faces together."]}}